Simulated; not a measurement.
{"formula": "Zr3Ni4Bi2Sb2", "space_group": "I-42m", "property": "refractive index and optical absorption", "method": {"name": "r²SCAN by independent particles, moved to HSE06's gap, without excitons, local fields, phonons or spin–orbit coupling", "program": "dft", "known_error": "In our tests on 54 crystals with direct gaps over 1.2 eV, it missed the refractive index measured below the gap by 3% on average, while Abbe numbers were about a quarter too high, and absorption near the edge was often only half the measured."}, "notes": ["If p, d or f levels of Bi and Sb form a band edge, spin–orbit coupling mixes them, which can brighten a weak or forbidden transition, though not one that parity forbids.", "The onsets share the error of HSE06's gap. In our tests on eight compounds of Cr, Fe, Co or Ni without moments, HSE06's gap was always wider than the measured one, by 0.5 to 2.3 eV, about as much as it lay above plain r²SCAN's.", "Coordinates of k are in the reciprocal axes of the conventional cell."], "caution": "Some of these results are doubtful; see the notes after them.", "values": {"refractive_index_at_long_wavelengths": 4.23, "electronic_permittivity": 17.9, "refractive_index_at_589_nm": 5.45, "refractive_index_at_589_nm_by_polarisation": {"across c": 5.44, "along c": 5.5}, "birefringence_at_long_wavelengths": 0.091, "birefringence_at_589_nm": 0.065, "abbe_number": null, "onset_of_direct_absorption_at_1_per_μm_eV": 1.33, "onset_above_band_gap_eV": 0.5, "onset_of_direct_absorption_at_10_per_μm_eV": 1.64, "direct_absorption_at_589_nm_per_μm": 44, "efficiency_of_an_ideal_solar_cell_0.5_μm_thick_by_direct_absorption_percent": 17.5}, "structure": {"cell": {"a": 6.155, "c": 12.026}, "sites": [["Zr", "2a", 0, 0, 0], ["Zr", "4d", 0, 0.5, 0.25], ["Ni", "8i", 0.2365, 0.2365, 0.1256], ["Bi", "4e", 0, 0, 0.2686], ["Sb", "4c", 0, 0.5, 0]], "relaxed_in": "r²SCAN", "starting_structure": "a calculated one from the Open Quantum Materials Database"}, "ground_state": {"method": "r²SCAN", "program": "dft", "energy_above_hull_meV_per_atom": 20, "magnetic_order": "none"}, "notes_on_the_results": {"notes": ["Every transition is moved up by 0.24 eV, which makes the least direct gap 1.29 eV, as in HSE06. The band gap in HSE06 is 0.84 eV, and without phonons nothing is absorbed between the two.", "The transition across r²SCAN's least direct gap, at a point near k = (0.34, 0, 1), is forbidden or nearly so: its Kane energy 2|p|²/m is under 0.01 eV. The first transition at that point whose mean Kane energy is 1 eV or more lies 2.06 eV higher.", "The polarisations' onsets lie close together: their spread, from where one reaches 1 per μm to where all do, is 0.01 eV.", "Up to 8 eV, the mean ε₂, smoothed by 0.1 eV, has a peak of 24 at 2.5 eV.", "Light of 589 nm lies above the direct gap, so the index there is the real part of a complex one, which we haven't tested and which can change fast with the wavelength. The mean index doesn't rise from 656 nm to 486, where it is 5.53 and 4.54, so it has no Abbe number.", "Sunlight (AM1.5G) offers 52.6 mA/cm² above the band gap of 0.84 eV, of which a film 500 nm thick on a mirror, with no reflection at its front, absorbs 35.1 by direct transitions. With only the radiative loss of a perfect absorber with that gap, a film's efficiency would be 17.5%. With so indirect a gap a real film also absorbs with a phonon's help, as silicon does, and could be far more efficient.", "Spin–orbit coupling, which is left out, narrows the least direct gap by 0.17 eV, and may move the onsets by as much.", "The remaining notes are on the crystal's structure and ground state.", "The crystal lies 20 meV per atom above another structure of this formula, one from OQMD in space group I-42m too but with its atoms arranged differently.", "Without spin–orbit coupling, a narrow gap in r²SCAN of a compound of Sb, Te, Hg or Tl can be too wide as well as too narrow."]}, "run_times": {"this_property": ["HSE06 single point with band energies (11 atoms, 75 k-points, bands at 8 k-points): 44 s on 16 vCPUs (AMD EPYC).", "r²SCAN single point with independent-particle optics (11 atoms, 147 k-points, 163 bands, k·p interpolation between the k-points): 87 s on 4 vCPUs (AMD EPYC).", "r²SCAN single point with independent-particle optics (11 atoms, 147 k-points, 1 k-point for the optics, 52 empty bands): 52 s on 4 vCPUs (Intel Xeon).", "Together these used 21 vCPU-minutes."]}}